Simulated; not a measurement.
{"what": "The passage of one N₂ molecule from the gas through graphene with a 16-atom hole (four rings, fused as in pyrene) whose 10 rim atoms are replaced by O.", "series": ["Gases through graphene with a 16-atom hole (four rings, fused as in pyrene) whose 10 rim atoms are replaced by O (the gas changes)", "N₂ through openings in graphene (the opening changes)"], "method": "Plane-wave PAW DFT in VASP 6.6.1, with Gaussian smearing of 0.05 eV, and a correction of the energy for the cell's dipole. Structures, and every value that names no other method, are from r²SCAN+rVV10 on a shifted 2×2 k-mesh, at its own lattice constant. Structures, paths and vibrations are on quicker settings (450 eV, coarser grids and softer datasets), and the values under energies are single points at 500 eV. At each minimum and top the next lower total moment was tried too. So was the next higher, if the free guest and the empty sheet have that much, if moments were opposed, or if the gap for turning a spin was under 1.2 eV. Where a low-lying state had two or more unpaired electrons on separate atoms, one start with those opposed was tried as well. The values of HSE06+D3(BJ), rev-vdW-DF2, RPBE+D3(0) are single points at those structures, from r²SCAN+rVV10's lowest spin state and any of another total within 0.4 eV, and not their own minima or saddles. D3 is added by the library dftd3, with no three-body term. Each value under energies includes the change that r²SCAN+rVV10 gave on a shifted 4×4 k-mesh. The periodic cell is neutral, with one guest, and the sheet free-standing, with no substrate or field. Spin is collinear, with no spin–orbit coupling. Energies are static, with no zero-point or thermal terms, except where they say so.", "search": "The learned potential PET-MAD-S 1.6 proposed the structures. It relaxed the gas from 36 random places and turns within the sheet, each at a fixed height and within 4.1 Å of the defect's middle, and from ten above it. From 2 of the lowest of those in which the gas and the sheet stayed whole, it pulled the gas out to both sides, which gave 2 whole ways through. r²SCAN+rVV10 followed the lowest from end to end, by our own optimiser: each image was relaxed across the path, with a spring to its proposed place, and the saddles of any highest humps were then converged with no spring. A saddle's order was tested only in the gas's own vibrations. Minima were relaxed in r²SCAN+rVV10 with every atom free and the cell fixed. No way was tried on which the gas comes out in pieces or changes atoms with the sheet, and reactions weren't searched for, so a lower route or minimum may exist.", "lab_check": "This kind missed four of its five marks against measurements, in r²SCAN+rVV10, one of them only for want of two rates. The barriers out of bilayer silica's cage for Ar, Kr and Xe are 1% under, 11% over and 22% over those that we infer from release temperatures on Ru (Zhong et al., Adv. Funct. Mater. 29, 1806583), so their rise from Ar to Xe is 57% too steep. Ten wells on graphene are 19% deeper in all than values scaled from graphite's, and neon's twice as deep. Three wells' heights are within 4%. Of twelve measured limits on rates through perfect sheets, ten are met, and for two we have no rate. We found no measured barrier for a known vacancy, boundary or hole, so those are unchecked.", "known_errors": "The search can miss a lower path or minimum. Eight random cases were searched again, harder and from another seed: seven gave the same within 2 meV, and one a top 16% higher. In cells 1.8 times as large, three cases on graphene and h-BN had tops and wells within 7%. The other functionals are at the main one's lattice constant, so part of their spread is strain. In graphene and h-BN, RPBE gains about 0.8 eV for each Å by which the sheet's bonds lengthen in all, which can be most of a low barrier, and rev-vdW-DF2 a third of that. On the chalcogenides that turns the relaxations' noise into up to 0.01 eV, or all of helium's well. ", "definitions": "Energies count from the free, relaxed gas and the empty sheet, unless they say otherwise. The path runs from above the sheet to below it. A height is that of the gas's centre of mass over the sheet's middle plane, as that lies about the opening. A well is a minimum in which the gas is whole, and none of its atoms lies within 1.2 times their covalent radii's sum of one of the sheet's. A minimum that fails that test counts as bonded, but for a noble gas's. The energy that is simply called the well's is that of the lowest before the path's first hump, or where the faces are alike, of any deeper one after its last, whose mirror image would come first. One within the opening is any between the first and last humps, and can lie outside the sheet. The contacts are the shortest, and the tightest for the atoms' covalent radii, and needn't be whole shells. An element's widening is the mean move, away from the gas and within the sheet's plane, of its atom that is nearest to the gas and any up to 0.3 Å further. A tilt is the angle of the molecule's axis from the upward normal.", "empty_sheet": {"cell": "C102O10", "lattice_constant_A": 2.456, "faces_are_alike": true, "widest_straight_channel_radius_to_the_nuclei_A": 3.94, "buckling_A": 0.0, "cell_moment_muB": 0, "about": "This is the lowest form that was found from starts near the plain cut. One whose atoms have hopped to other sites could be lower.", "largest_move_as_the_opening_relaxed_A": 0.09}, "free_gas": {"bonds_A": ["N–N 1.098"], "moment_muB": 0}, "outcome": "In r²SCAN+rVV10 the path's images show no hump of over 0.02 eV, so no saddle was climbed.", "energies": {"well_over_the_free_gas_eV": {"r²SCAN+rVV10": -0.113, "HSE06+D3(BJ)": -0.112, "rev-vdW-DF2": -0.103, "RPBE+D3(0)": -0.117}}, "agreement": {"well_over_the_free_gas": "The 4 functionals span 0.014 eV (12% of r²SCAN+rVV10's value), and agree on the sign."}, "well": {"height_A": 0.07, "from_the_axis_A": 1.3, "tilt_degrees": 1, "own_bonds_A": ["N–N 1.098"], "closest_contacts_A": ["N to O 3.35", "N to O 3.37", "N to O 3.38", "N to O 3.38", "N to O 3.65", "N to O 3.65"], "bader_charge_e": 0.0, "largest_move_of_a_sheet_atom_A": 0.0, "cell_moment_muB": 0}, "path": {"about": "In r²SCAN+rVV10 on the quicker settings and the coarser mesh, with the smearing's entropy. Here energies count from the first image, in which the gas is already near the sheet, at about -0.04 eV from the free gas. The images include the saddles that were climbed. The others are only roughly relaxed, on springs, and can lie a few per cent over those. Of two humps that mirror each other only one was climbed.", "images_height_A": [3.33, 2.81, 2.29, 1.81, 1.47, 1.03, 0.59, 0.07, -0.45, -0.93, -1.37, -1.78, -2.29, -2.81, -3.33], "images_eV": [0.0, -0.02, -0.04, -0.05, -0.05, -0.06, -0.07, -0.07, -0.07, -0.06, -0.05, -0.05, -0.04, -0.01, 0.0], "images_tilt_degrees": [57, 58, 59, 50, 38, 27, 8, 1, 11, 22, 36, 48, 49, 49, 48]}, "structures": {"about": "Cartesian positions in Å, from r²SCAN+rVV10, of the guest and then of 30 of the sheet's atoms about its way.", "cell": [[19.648, 0.0, 0.0], [-9.824, 17.016, 0.0], [0.0, 0.0, 14.0]], "empty": ["C -3.02 4.57 0.00", "O -1.75 3.91 0.00", "C 3.05 -6.00 0.00", "O 1.75 -3.91 0.00", "C 3.02 -4.57 0.00", "C -0.61 4.66 0.00", "O 0.53 3.90 0.00", "C 4.23 -3.85 0.00", "O 4.25 -2.45 0.00", "O 4.26 0.44 0.00", "C 5.47 -0.33 0.00", "O 3.11 2.41 0.00", "C 4.34 1.80 0.00", "C 1.81 4.55 0.00", "C 3.03 3.84 0.00", "C 5.45 -1.74 0.00", "C 6.72 0.36 0.00", "C 5.52 2.48 0.00", "C 4.27 4.59 0.00", "C -5.47 0.33 0.00", "O -4.26 -0.44 0.00", "C -1.84 -5.99 0.00", "C -3.03 -3.84 0.00", "C -1.81 -4.55 0.00", "C -4.34 -1.80 0.00", "O -3.11 -2.41 0.00", "O -4.25 2.45 0.00", "C 0.61 -6.02 0.00", "O -0.53 -3.90 0.00", "C 0.61 -4.66 0.00"], "well": ["N 1.12 -0.63 -0.48", "N 1.14 -0.65 0.62", "C -3.02 4.57 0.00", "O -1.75 3.91 0.00", "C 3.05 -6.00 0.00", "O 1.75 -3.91 0.00", "C 3.02 -4.57 0.00", "C -0.61 4.66 0.00", "O 0.53 3.90 0.00", "C 4.23 -3.85 0.00", "O 4.25 -2.45 0.00", "O 4.26 0.44 0.00", "C 5.47 -0.33 0.00", "O 3.11 2.41 0.00", "C 4.34 1.80 0.00", "C 1.81 4.55 0.00", "C 3.03 3.84 0.00", "C 5.45 -1.74 0.00", "C 6.72 0.36 0.00", "C 5.52 2.48 0.00", "C 4.27 4.59 0.00", "C -5.47 0.33 0.00", "O -4.26 -0.44 0.00", "C -1.84 -5.99 0.00", "C -3.03 -3.84 0.00", "C -1.81 -4.55 0.00", "C -4.34 -1.80 0.00", "O -3.11 -2.41 0.00", "O -4.25 2.45 0.00", "C 0.61 -6.02 0.00", "O -0.53 -3.90 0.00", "C 0.61 -4.66 0.00"]}, "run_times": ["r²SCAN+rVV10 relaxations of the perfect sheet's unit in VASP, at eight lattice constants (2 atoms): 292 s on 8 vCPUs (AMD EPYC).", "starting structures, relaxed by the learned potential PET-MAD-S 1.6, 2 runs (112 atoms): 82 to 288 s each on 4 vCPUs (AMD EPYC).", "r²SCAN+rVV10 relaxation in VASP, with any trials of other spin states, 6 runs (112 to 114 atoms): 2,997 to 12,838 s each on 16 vCPUs (AMD EPYC, Intel Xeon).", "r²SCAN+rVV10 relaxation in VASP, with any trials of other spin states (2 atoms): 235 s on 8 vCPUs (AMD EPYC).", "a search for resting places and paths, by the learned potential PET-MAD-S 1.6 (114 atoms): 1,304 s on 8 vCPUs (Intel Xeon).", "r²SCAN+rVV10 relaxation of one image across its path, in VASP, 15 runs (114 atoms): 985 to 1,761 s each on 16 vCPUs (AMD EPYC, Intel Xeon).", "single points in VASP, with any trials of other spin states, by r²SCAN+rVV10, rev-vdW-DF2, RPBE+D3(0), 2 runs (112 to 114 atoms): 15,725 to 20,685 s each on 16 vCPUs (AMD EPYC, Intel Xeon).", "single points in VASP, with any trials of other spin states, by r²SCAN+rVV10, HSE06+D3(BJ), 2 runs (112 to 114 atoms): 8,677 to 12,697 s each on 32 vCPUs (AMD EPYC).", "the guest's vibrations by finite differences, in r²SCAN+rVV10, in VASP (2 atoms): 489 s on 8 vCPUs (AMD EPYC).", "single points in VASP, with any trials of other spin states, by r²SCAN+rVV10, rev-vdW-DF2, RPBE+D3(0) (2 atoms): 253 s on 8 vCPUs (AMD EPYC).", "single points in VASP, with any trials of other spin states, by r²SCAN+rVV10, HSE06+D3(BJ) (2 atoms): 201 s on 8 vCPUs (AMD EPYC).", "single points in VASP, with any trials of other spin states, by r²SCAN+rVV10 (2 atoms): 56 s on 8 vCPUs (AMD EPYC)."]}